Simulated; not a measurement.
{"material": "amorphous In₀.₈Ga₀.₂O₁.₅ on InP", "family": "amorphous insulators on silicon, germanium and other cubic channels", "design": {"channel": "InP", "host": "In", "guest": "Ga", "share": 0.2, "nitrogen": 0}, "what": "one cell of amorphous In₀.₈Ga₀.₂O₁.₅", "formula": "Ga9In37O69", "method": "Quenched from the melt with the learned potential PET-MAD, which also gave the vibrations, and relaxed with its cell in r²SCAN (our DFT code). The gap with vibrations is from one snapshot, so its difference from the gap at rest is noisy. A gap is at Γ. It passes over one filled level for every 20 anions, and up to as many empty ones that are spread over fewer than ten atoms. The optical permittivity is from r²SCAN in VASP.", "check_against_measurements": {"summary": "This method failed its check, against internal photoemission from one group on 12 channels and photoemission from seven groups on silicon. Between channels, a change in the insulator's conduction edge over the channel's valence edge was 0.68 eV off (root mean square), where 0.5 was allowed and predicting no change gives 0.70. A change of insulator was 0.69 eV off for electrons, against 0.64, and 0.87 for holes, against 0.92. Without silica, both were about twice as far off as predicting no change. Against internal photoemission, the conduction edges of insulators other than silica lay 0.5 eV too low on silicon, on average, and 0.5 eV too high on germanium. Barriers for holes were 0.7 eV too high on average, and Al₂O₃'s and HfO₂'s on silicon 0.9 to 2.3 eV too high. Nine of the alloy channels weren't compared, SiGe among them. The channel's gap, which the barrier for electrons subtracts, is unchecked, as are the density, the permittivity and the bonds.", "properties": {}}, "caveats": ["By our own rule, a cell is partly crystallised if its cations' strongest Bragg peak is over half a perfect crystal's. Glassy ones have 0.15 to 0.4 of it, and some lie between.", "The hybrid's gaps of these glasses can miss those of real films by about 2 eV either way. Silica's is 9.9 eV against a measured 8.9 (Afanas'ev and Stesmans, 2000)."], "quench_ps": 14.4, "partly_crystallised": false, "density_g_cm3": 6.299, "optical_permittivity_zz": 4.172, "gap_ev": {"r2scan": 1.457, "hse06": 2.418, "dielectric_dependent_pbe0": 3.044, "dielectric_dependent_pbe0_with_vibrations": 2.908}, "cations": {"Ga": {"anions_around": 4.444, "median_bond_angstrom": 1.881}, "In": {"anions_around": 5.351, "median_bond_angstrom": 2.147}}, "largest_force_left_ev_angstrom": 0.035, "structure_from_learned_potential": {"lattice_angstrom": [[11.616, 0.0, 0.0], [0.0, 11.616, 0.0], [0.0, 0.0, 11.616]], "sites_fractional": [["Ga", 0.8373, 0.362, 0.0439], ["O", 0.2113, 0.8631, 0.1445], ["O", 0.0437, 0.9343, 0.3251], ["O", 0.8305, 0.242, 0.3952], ["O", 0.5803, 0.6112, 0.5108], ["O", 0.4601, 0.4153, 0.5883], ["Ga", 0.637, 0.735, 0.5928], ["Ga", 0.0854, 0.5839, 0.4197], ["O", 0.1361, 0.1115, 0.0798], ["In", 0.0855, 0.8317, 0.4618], ["O", 0.9104, 0.8874, 0.7207], ["O", 0.2965, 0.9771, 0.9538], ["In", 0.8383, 0.0608, 0.0596], ["In", 0.111, 0.9859, 0.942], ["In", 0.0787, 0.2694, 0.1338], ["O", 0.9488, 0.4018, 0.1651], ["O", 0.7945, 0.0847, 0.8819], ["In", 0.2834, 0.0378, 0.1448], ["O", 0.6939, 0.2851, 0.6253], ["O", 0.2414, 0.076, 0.3309], ["In", 0.407, 0.2529, 0.6282], ["Ga", 0.3862, 0.7968, 0.6565], ["O", 0.9306, 0.2219, 0.029], ["O", 0.066, 0.2697, 0.3179], ["Ga", 0.1547, 0.2114, 0.6996], ["In", 0.2957, 0.7882, 0.9774], ["O", 0.3784, 0.2147, 0.1333], ["O", 0.5017, 0.4274, 0.0891], ["O", 0.9621, 0.9376, 0.0328], ["O", 0.4003, 0.7188, 0.2823], ["O", 0.3467, 0.662, 0.5864], ["O", 0.5673, 0.2771, 0.909], ["O", 0.7136, 0.0383, 0.667], ["O", 0.4283, 0.1139, 0.4956], ["In", 0.5556, 0.769, 0.8849], ["In", 0.7168, 0.1661, 0.2792], ["O", 0.5652, 0.2579, 0.2857], ["O", 0.8385, 0.8142, 0.2963], ["O", 0.1916, 0.4142, 0.114], ["In", 0.3294, 0.5123, 0.6825], ["In", 0.4058, 0.606, 0.4254], ["O", 0.7822, 0.7385, 0.5273], ["In", 0.4168, 0.1553, 0.3177], ["O", 0.2606, 0.845, 0.4263], ["O", 0.2346, 0.3613, 0.6238], ["O", 0.5227, 0.8418, 0.5704], ["In", 0.3505, 0.3897, 0.1966], ["Ga", 0.9888, 0.0114, 0.6586], ["O", 0.1731, 0.5592, 0.7647], ["O", 0.9165, 0.0216, 0.4843], ["Ga", 0.2613, 0.7878, 0.2762], ["In", 0.7573, 0.678, 0.0586], ["In", 0.3957, 0.0373, 0.8132], ["In", 0.6396, 0.4504, 0.5786], ["O", 0.0366, 0.4346, 0.4927], ["In", 0.805, 0.5097, 0.824], ["O", 0.6748, 0.7684, 0.7459], ["O", 0.9305, 0.1622, 0.6622], ["In", 0.6297, 0.4386, 0.2551], ["In", 0.0571, 0.4592, 0.6746], ["In", 0.6707, 0.1986, 0.7873], ["O", 0.6752, 0.6214, 0.2136], ["In", 0.2298, 0.5039, 0.9378], ["O", 0.8843, 0.6839, 0.846], ["O", 0.808, 0.3301, 0.8707], ["O", 0.2983, 0.1774, 0.7512], ["O", 0.7226, 0.3197, 0.1467], ["O", 0.1146, 0.9473, 0.5895], ["O", 0.0366, 0.6833, 0.5369], ["O", 0.5484, 0.9628, 0.8847], ["O", 0.857, 0.0564, 0.2415], ["O", 0.1546, 0.1695, 0.5374], ["O", 0.7099, 0.8429, 0.9935], ["O", 0.7388, 0.4708, 0.4019], ["O", 0.9489, 0.5673, 0.3259], ["O", 0.0666, 0.5567, 0.9806], ["In", 0.191, 0.3415, 0.4471], ["O", 0.6619, 0.0938, 0.1069], ["In", 0.4779, 0.6351, 0.1384], ["In", 0.0542, 0.104, 0.3824], ["In", 0.552, 0.2441, 0.0826], ["O", 0.1257, 0.803, 0.9128], ["O", 0.12, 0.6966, 0.2813], ["In", 0.2696, 0.0133, 0.5095], ["In", 0.9114, 0.3906, 0.3574], ["O", 0.59, 0.6192, 0.9807], ["O", 0.3347, 0.3105, 0.3555], ["O", 0.3149, 0.6214, 0.0465], ["O", 0.3437, 0.947, 0.6631], ["O", 0.3931, 0.753, 0.8112], ["O", 0.6881, 0.0364, 0.419], ["O", 0.2326, 0.5255, 0.4091], ["O", 0.0737, 0.0796, 0.796], ["In", 0.9378, 0.2078, 0.8394], ["In", 0.0448, 0.5582, 0.1593], ["O", 0.4656, 0.5062, 0.2871], ["O", 0.8036, 0.5128, 0.0028], ["In", 0.565, 0.0158, 0.5679], ["O", 0.8914, 0.5288, 0.6699], ["In", 0.5602, 0.9501, 0.0727], ["O", 0.5161, 0.134, 0.7097], ["In", 0.9026, 0.7143, 0.6638], ["In", 0.7962, 0.1561, 0.5467], ["In", 0.7818, 0.6532, 0.3651], ["Ga", 0.8265, 0.9542, 0.3674], ["O", 0.3744, 0.4537, 0.846], ["O", 0.4502, 0.0056, 0.2082], ["O", 0.6391, 0.5054, 0.7569], ["O", 0.9412, 0.7032, 0.0912], ["Ga", 0.0105, 0.6991, 0.9366], ["In", 0.7535, 0.9229, 0.8093], ["O", 0.4665, 0.8009, 0.0519], ["In", 0.0052, 0.8437, 0.1823], ["In", 0.541, 0.4579, 0.906], ["O", 0.0704, 0.3182, 0.7854]]}, "structure_after_r2scan": {"lattice_angstrom": [[11.895, -0.188, 0.045], [-0.188, 11.792, -0.029], [0.045, -0.029, 11.242]], "sites_fractional": [["Ga", 0.8475, 0.3698, 0.0463], ["O", 0.234, 0.8515, 0.1513], ["O", 0.0474, 0.9277, 0.3074], ["O", 0.8331, 0.2388, 0.3872], ["O", 0.5969, 0.6125, 0.5006], ["O", 0.467, 0.4135, 0.5821], ["Ga", 0.6397, 0.7355, 0.596], ["Ga", 0.0986, 0.578, 0.4363], ["O", 0.1348, 0.1035, 0.088], ["In", 0.0859, 0.8233, 0.4446], ["O", 0.9084, 0.8917, 0.7188], ["O", 0.2918, 0.9762, 0.9567], ["In", 0.8301, 0.0749, 0.0512], ["In", 0.1095, 0.9887, 0.941], ["In", 0.0838, 0.2668, 0.131], ["O", 0.9611, 0.4088, 0.167], ["O", 0.7908, 0.0949, 0.8728], ["In", 0.2811, 0.0284, 0.1486], ["O", 0.6969, 0.2831, 0.6214], ["O", 0.2398, 0.0749, 0.3321], ["In", 0.409, 0.2528, 0.6317], ["Ga", 0.3915, 0.7977, 0.654], ["O", 0.9346, 0.2242, 0.0323], ["O", 0.0635, 0.2602, 0.3181], ["Ga", 0.163, 0.2099, 0.7041], ["In", 0.2936, 0.7882, 0.9835], ["O", 0.3872, 0.2077, 0.1212], ["O", 0.5122, 0.4211, 0.0804], ["O", 0.9454, 0.9511, 0.0113], ["O", 0.4074, 0.7118, 0.295], ["O", 0.3743, 0.6558, 0.5957], ["O", 0.5774, 0.2865, 0.8968], ["O", 0.7054, 0.0354, 0.6632], ["O", 0.4248, 0.1172, 0.494], ["In", 0.551, 0.777, 0.8898], ["In", 0.7128, 0.17, 0.2759], ["O", 0.5658, 0.2608, 0.284], ["O", 0.8128, 0.815, 0.3038], ["O", 0.2049, 0.3925, 0.0867], ["In", 0.3215, 0.5042, 0.6713], ["In", 0.418, 0.5906, 0.4299], ["O", 0.7861, 0.7393, 0.5354], ["In", 0.4148, 0.1622, 0.3137], ["O", 0.2607, 0.8426, 0.4327], ["O", 0.2481, 0.3436, 0.6254], ["O", 0.5297, 0.8405, 0.5717], ["In", 0.3561, 0.3816, 0.1754], ["Ga", 0.9873, 0.0143, 0.6527], ["O", 0.1719, 0.55, 0.7631], ["O", 0.9072, 0.0205, 0.4778], ["Ga", 0.2723, 0.7758, 0.2838], ["In", 0.7493, 0.6814, 0.0557], ["In", 0.3946, 0.0336, 0.8169], ["In", 0.6427, 0.4459, 0.5737], ["O", 0.0404, 0.4295, 0.4923], ["In", 0.8059, 0.514, 0.8272], ["O", 0.6721, 0.7714, 0.7531], ["O", 0.9276, 0.1609, 0.6581], ["In", 0.6286, 0.4378, 0.2464], ["In", 0.0467, 0.4559, 0.6812], ["In", 0.6668, 0.1914, 0.7805], ["O", 0.6721, 0.6193, 0.2162], ["In", 0.2273, 0.5056, 0.9391], ["O", 0.8888, 0.6858, 0.8488], ["O", 0.8299, 0.3434, 0.8756], ["O", 0.3001, 0.1683, 0.7567], ["O", 0.7306, 0.3198, 0.1456], ["O", 0.1029, 0.9514, 0.5692], ["O", 0.0476, 0.6852, 0.5473], ["O", 0.5446, 0.9704, 0.8914], ["O", 0.8433, 0.0375, 0.2344], ["O", 0.1516, 0.1663, 0.538], ["O", 0.7071, 0.8491, 0.9979], ["O", 0.737, 0.4606, 0.4005], ["O", 0.9405, 0.5725, 0.3421], ["O", 0.0755, 0.5782, 0.9974], ["In", 0.19, 0.3322, 0.4468], ["O", 0.659, 0.0996, 0.1042], ["In", 0.4779, 0.6369, 0.1405], ["In", 0.057, 0.0933, 0.3817], ["In", 0.5563, 0.2438, 0.0723], ["O", 0.1247, 0.8106, 0.9158], ["O", 0.1355, 0.6753, 0.3012], ["In", 0.267, 0.0125, 0.5091], ["In", 0.9105, 0.3915, 0.3574], ["O", 0.5872, 0.623, 0.9778], ["O", 0.3253, 0.3106, 0.3404], ["O", 0.3208, 0.6199, 0.0468], ["O", 0.3493, 0.9449, 0.6567], ["O", 0.3907, 0.7684, 0.8166], ["O", 0.6772, 0.0413, 0.4163], ["O", 0.2427, 0.5189, 0.4532], ["O", 0.0722, 0.0825, 0.7917], ["In", 0.9392, 0.2115, 0.8362], ["In", 0.0241, 0.582, 0.1732], ["O", 0.4651, 0.5, 0.2794], ["O", 0.8061, 0.5203, 0.0135], ["In", 0.5544, 0.016, 0.5661], ["O", 0.8933, 0.5306, 0.6675], ["In", 0.5554, 0.9538, 0.0819], ["O", 0.5125, 0.1329, 0.7092], ["In", 0.9104, 0.7171, 0.6645], ["In", 0.7946, 0.1548, 0.5442], ["In", 0.7707, 0.6454, 0.3748], ["Ga", 0.8021, 0.9529, 0.3768], ["O", 0.3734, 0.4585, 0.8415], ["O", 0.4476, 0.0079, 0.2163], ["O", 0.6474, 0.5079, 0.7521], ["O", 0.93, 0.7186, 0.097], ["Ga", 0.0106, 0.7087, 0.9441], ["In", 0.756, 0.9256, 0.8076], ["O", 0.4682, 0.8017, 0.0596], ["In", 0.9399, 0.8777, 0.1783], ["In", 0.538, 0.4626, 0.8952], ["O", 0.0761, 0.3161, 0.7856]]}, "run_times": ["r²SCAN and HSE06 on the channel's crystal in our DFT code (8 atoms): 28 s on 16 vCPUs (AMD EPYC).", "melt, quench and vibrations of the glass with PET-MAD, 6 runs (115 atoms): 1,125 to 2,936 s each on 4 vCPUs (AMD EPYC, Intel Xeon).", "r²SCAN relaxation of the glass in our DFT code, 6 runs (115 atoms): 161 to 411 s each on 16 vCPUs (AMD EPYC, Intel Xeon).", "levels of the glass in our DFT code, once with HSE06 and twice with dielectric-dependent PBE0, 6 runs (115 atoms): 314 to 656 s each on 16 vCPUs (AMD EPYC, Intel Xeon).", "melt and quench of the insulator on the channel with PET-MAD, 10 runs (265 atoms): 1,167 to 1,641 s each on 16 vCPUs (AMD EPYC).", "r²SCAN relaxation of the stack in our DFT code, 10 runs (265 atoms): 251 to 533 s each on 16 vCPUs (AMD EPYC, Intel Xeon)."]}